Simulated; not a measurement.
{"formula": "Pd2Pt3Cu", "space_group": "C2/c", "property": "orbital make-up of the electronic states", "method": {"name": "r²SCAN, with Löwdin's projections of the states", "program": "our DFT code", "known_error": "In our tests on 61 crystals, our DFT code and VASP agreed within 0.05 eV on a centre and 1 point on a share nine times in ten, but another choice of orbitals often changes a share by 10 to 60% of itself, and typically moves a centre by 0.1 eV, or by 0.3 for an early metal's d and 0.7 for a metal's p."}, "notes": ["Our DFT code projects the states on free atoms' orbitals, made orthogonal by Löwdin's method, and our own script averages over energy, so counts and shares are approximate.", "A shell's centre is the mean energy of the middle 80% of its filled states, over all its element's atoms, and its marks are the means around their 10% and 90% points. Its count includes its share of the bonds, so a formally empty shell has one too.", "Energies are from the Fermi level, and states are counted down to −12 eV. A shell may have gaps between its marks, so its centre is a mean and needn't be a level. Weight in a distant band can pull a mark far out, and the centre too.", "Densities of states are of both spins, and are converged to about 5%, except beside narrow peaks and in dips. Those at the Fermi level are averaged over about 0.1 eV, so beside a steep edge they take in its tail.", "The rest of the states lies in shells that aren't named, such as most elements' outer s, or in no orbital, as between the atoms. Most metals' empty p shells aren't projected on, so their neighbours' counts and shares take in part of that weight.", "These states are calculated without spin–orbit coupling, which would split Pt 5d."], "caution": "The crystal's structure or ground state is in some doubt; see the notes after the results.", "structure": {"cell": {"a": 13.378, "b": 5.487, "c": 4.77, "beta": 90.22}, "sites": [["Pd", "8f", 0.1629, 0.1231, 0.0799], ["Pt", "4e", 0, 0.3668, 0.25], ["Pt", "8f", 0.1651, 0.3745, 0.5801], ["Cu", "4e", 0, 0.8737, 0.25]], "relaxed_in": "r²SCAN", "starting_structure": "a calculated one from the Alexandria database"}, "values": {"filled_shells": {"Pd 4d": {"electrons_per_atom": 9.3, "centre_eV": -2.84, "lower_mark_eV": -5.3, "upper_mark_eV": -0.6}, "Pt 5d": {"electrons_per_atom": 9.0, "centre_eV": -3.25, "lower_mark_eV": -5.7, "upper_mark_eV": -0.6}, "Cu 3d": {"electrons_per_atom": 9.8, "centre_eV": -2.05, "lower_mark_eV": -3.7, "upper_mark_eV": -0.8}}, "states_at_the_fermi_level_per_eV_per_atom": 1.29, "mean_states_per_eV_per_atom_in_ranges_from_the_fermi_level": {"−1.5 to 0 eV": 1.57, "−0.3 to 0 eV": 1.36, "0 to 0.3 eV": 1.04, "0 to 1.5 eV": 0.45}, "shares_at_the_fermi_level_percent": {"Pt 5d": 58, "Pd 4d": 32, "Cu 3d": 4, "the rest": 5}, "states_at_the_fermi_level_per_eV_per_atom_of_its_element": {"Pd 4d": 1.22, "Pt 5d": 1.51, "Cu 3d": 0.34}}, "ground_state": {"method": "r²SCAN", "program": "our DFT code", "energy_above_hull_meV_per_atom": 21, "magnetic_order": "none"}, "notes_on_the_results": {"notes": ["Within 1.5 eV of the Fermi level the density of states, per eV and atom and averaged over about 0.1 eV, is highest (1.76) at the lower end of that range. Within 1.5 eV of the Fermi level it is lowest (0.25) at +1.20 eV.", "The remaining notes are on the crystal's structure and ground state.", "Another structure of this formula, one from OQMD in space group P-3m1, lies 8 meV per atom below the crystal."]}, "run_times": {"this_property": ["Our DFT code, r²SCAN single point with density of states (12 atoms, 392 k-points, 2,366-point k-mesh for the density of states): 2.3 min on 16 vCPUs (Intel Xeon)."]}}